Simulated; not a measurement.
{"material": "Os(0001) on LiNbO₃(11−20) (lithium niobate structure)", "family": "metal films on oxides and halides", "design": {"metal": "Os(0001)", "substrate": "LiNbO3(11-20)"}, "interface": "Os(0001) on LiNbO₃(11−20) (lithium niobate structure)", "metal_structure": "hcp", "model": "A clean film on a clean face, at 0 K. It is strained to a common cell with at least six of its atoms to a layer, and never to a smaller one or a multiple of that, even where the two lattices match, so it usually meets the face at many different sites. The work of adhesion is the work to part them, or twice the metal's surface energy if that is less. The contact angle follows from it by the Young–Dupré equation.", "method": "r²SCAN+rVV10 with PAW at 450 eV, in the DFT code. The learned potential PET-MAD searched for the face's reconstruction and the film's placing, and DFT relaxed the lowest that it found, with the ceramic's lower half held and the film's outer layers rigid. There is no dipole correction. Each material's crystal and surface energy, and an insulator's band edges, were calculated once beforehand, and aren't among this design's timed runs.", "check_against_measurements": {"summary": "The work of adhesion was compared with published wetting, mostly read at second hand (Harding 1970, Ogino 1973, Li 1992, Gladkikh 2015, and others). Nearly all is of liquid drops, whose works were divided by 0.78, the median ratio of the liquids' measured tensions to the calculated surface energies. On 46 pairs, changes were 0.73 J/m² off, against 0.84 for predicting none, but changes of substrate alone were no better than predicting none, and Fe, Co and Ni on silica came out about 1 J/m² too low. So the least change is supported only for a change of metal. A single contact angle, fitted to all pairs, does better, at 0.60. Pairs that reacted in the laboratory were left out, though some are allowed here, such as Ti on MgO. The angle was not scored, and the height and the barrier are unchecked. Three pairs that were found later, on Y₂O₃ and BaTiO₃, were missed by 0.4 to 0.6 J/m², and leave those figures nearly as they are. Only 16 of the listed crystals were compared, so the rest are unchecked, as are films of Sb, Bi and compounds.", "properties": {"work of adhesion": {"bar": "missed, with an error in a change of 0.73 J/m² where at most 0.45 was allowed, and 73% of signs right where 80% were needed", "least_change_taken_as_resolved": "0.8 J/m²"}}, "failed": {"a work of adhesion's change between two substrates": "an error in a change of 0.68 J/m², against a bar of 0.45 and 0.60 for predicting no change"}}, "known_limit": "The work to part is the strained film's, while the metal's surface energy is the unstrained one. The contact angle, the cap on the work of adhesion and any interface energy therefore mix the two, and may be biased where the strain changes the film's area by over 5%, as it does in this cell. The size of that bias wasn't calculated.", "warnings": ["There is no Hubbard U, and no spin unless the metal is a magnet, so electrons that pass to the oxide's cations are poorly described."], "work_of_adhesion_J_per_m2": 1.62, "work_to_part_J_per_m2": 1.62, "work_to_part_before_sides_relax_J_per_m2": 2.79, "work_to_part_by_PET_MAD_J_per_m2": 1.14, "given_back_as_sides_relax_J_per_m2": {"film": 0.05, "ceramic": 1.12}, "contact_angle_degrees": 124, "metal_surface_energy_J_per_m2": 3.64, "ceramic_surface_energy_mean_of_both_faces_J_per_m2": 1.41, "first_layer_above_highest_ceramic_atom_angstrom": 1.63, "first_layer_to_nearest_ceramic_atom": {"Os–O": {"least_angstrom": 2.01, "mean_angstrom": 2.54, "film_atoms": 18, "film_atoms_near_the_least": 10, "near_means_within_angstrom": 0.35}, "Os–Li": {"least_angstrom": 2.92, "mean_angstrom": 3.41, "film_atoms": 18, "film_atoms_near_the_least": 6, "near_means_within_angstrom": 0.35}, "Os–Nb": {"least_angstrom": 2.58, "mean_angstrom": 3.29, "film_atoms": 18, "film_atoms_near_the_least": 2, "near_means_within_angstrom": 0.35}}, "in_the_top_angstrom_of_a_cell_of_the_bare_face": "3 O, 2 Li and 2 Nb", "area_angstrom2": 122.6, "film_principal_strains": [0.0577, -0.0022], "angle_as_laid_between_film_shortest_in_plane_bond_and_face_shortest_repeat_degrees": 0.0, "k_mesh": [5, 1, 1], "electron_barrier_with_HSE06_edges_eV": 1.38, "ceramic_HSE06_gap_on_its_mesh_eV": 5.07, "barrier_range_over_the_middle_atoms_eV": 1.56, "barrier_definition": "The bulk's HSE06 conduction edge, lined up on the electrostatic potential at the slab's middle atoms, less the slab's r²SCAN+rVV10 Fermi level. The range is the span of those atoms' line-ups. That span is between single sites of a thin, relaxed slab, and isn't the mean's error. In 173 test designs the innermost atoms alone moved the mean by at most about 0.25 eV.", "bulk_HSE06_and_r2SCAN_edges_seconds_on_16_CPUs": 8, "crystals": ["LiNbO₃ is indexed in R3c, with a = 5.114 Å, c = 13.845 Å, as DFT relaxed it. It started from the Crystallography Open Database's entry 2101175, which PET-MAD relaxed first."], "structure_relaxed_by_PET_MAD": {"cell_angstrom": [[0.515, 5.455, 0.0], [-22.485, 0.0, 0.0], [0.0, 0.0, 28.802]], "elements": ["O", "O", "O", "O", "O", "O", "O", "O", "O", "Li", "Li", "Li", "Li", "Li", "Li", "Nb", "Nb", "Nb", "Nb", "Nb", "Nb", "O", "O", "O", "O", "O", "O", "O", "O", "O", "O", "O", "O", "O", "O", "O", "O", "O", "O", "Li", "Li", "Li", "Li", "Li", "Li", "Nb", "Nb", "Nb", "Nb", "Nb", "Nb", "O", "O", "O", "O", "O", "O", "O", "O", "O", "O", "O", "O", "O", "O", "O", "O", "O", "O", "Li", "Li", "Li", "Li", "Li", "Li", "Nb", "Nb", "Nb", "Nb", "Nb", "Nb", "O", "O", "O", "O", "O", "O", "O", "O", "O", "O", "O", "O", "O", "O", "O", "O", "O", "O", "Li", "Li", "Li", "Li", "Li", "Li", "Nb", "Nb", "Nb", "Nb", "Nb", "Nb", "O", "O", "O", "O", "O", "O", "O", "O", "O", "Os", "Os", "Os", "Os", "Os", "Os", "Os", "Os", "Os", "Os", "Os", "Os", "Os", "Os", "Os", "Os", "Os", "Os", "Os", "Os", "Os", "Os", "Os", "Os", "Os", "Os", "Os", "Os", "Os", "Os", "Os", "Os", "Os", "Os", "Os", "Os", "Os", "Os", "Os", "Os", "Os", "Os", "Os", "Os", "Os", "Os", "Os", "Os", "Os", "Os", "Os", "Os", "Os", "Os", "Os", "Os", "Os", "Os", "Os", "Os", "Os", "Os", "Os", "Os", "Os", "Os", "Os", "Os", "Os", "Os", "Os", "Os"], "positions_angstrom": [[-4.633, 1.416, 5.5], [-12.128, 1.416, 5.5], [-19.623, 1.416, 5.5], [-1.121, 5.094, 5.59], [-8.616, 5.094, 5.59], [-16.111, 5.094, 5.59], [-6.816, 3.083, 5.725], [-14.311, 3.083, 5.725], [-21.806, 3.083, 5.725], [-7.357, 0.466, 6.167], [-14.852, 0.466, 6.167], [-22.347, 0.466, 6.167], [-3.502, 0.106, 6.216], [-10.997, 0.106, 6.216], [-18.492, 0.106, 6.216], [-1.088, 3.549, 6.498], [-8.583, 3.549, 6.498], [-16.078, 3.549, 6.498], [-5.017, 2.871, 6.416], [-12.512, 2.871, 6.416], [-20.007, 2.871, 6.416], [-3.074, 3.46, 6.51], [-10.569, 3.46, 6.51], [-18.064, 3.46, 6.51], [-5.31, 4.953, 7.259], [-12.805, 4.953, 7.259], [-20.3, 4.953, 7.259], [-0.881, 1.581, 7.388], [-8.376, 1.581, 7.388], [-15.871, 1.581, 7.388], [-0.586, 4.25, 8.132], [-8.082, 4.25, 8.132], [-15.576, 4.25, 8.132], [-5.418, 2.232, 8.112], [-12.914, 2.232, 8.112], [-20.408, 2.232, 8.112], [-3.365, 0.577, 8.302], [-10.86, 0.577, 8.302], [-18.355, 0.577, 8.302], [-3.597, 2.664, 9.195], [-11.092, 2.664, 9.195], [-18.587, 2.664, 9.195], [-7.146, 2.773, 9.07], [-14.641, 2.773, 9.07], [-22.136, 2.773, 9.07], [-5.379, 0.254, 8.887], [-12.874, 0.254, 8.887], [-20.369, 0.254, 8.887], [-1.577, 0.672, 8.903], [-9.072, 0.672, 8.903], [-16.567, 0.672, 8.903], [-7.087, 0.601, 9.646], [-14.582, 0.601, 9.646], [-22.077, 0.601, 9.646], [-1.732, 2.273, 9.888], [-9.227, 2.273, 9.888], [-16.722, 2.273, 9.888], [-4.318, 4.294, 9.973], [-11.813, 4.294, 9.973], [-19.308, 4.294, 9.973], [-4.61, 1.573, 10.6], [-12.137, 1.559, 10.583], [-19.594, 1.588, 10.588], [-1.433, 5.049, 10.647], [-9.037, 4.989, 10.688], [-16.499, 5.019, 10.645], [-6.831, 3.358, 10.931], [-14.349, 3.326, 10.995], [-21.788, 3.388, 10.923], [-7.272, 0.044, 11.43], [-14.597, 0.137, 11.483], [-22.639, 0.206, 11.558], [-3.23, 5.457, 11.438], [-10.967, 5.421, 11.534], [-18.296, 5.444, 11.392], [-1.31, 3.312, 11.602], [-8.826, 3.352, 11.532], [-16.284, 3.376, 11.504], [-5.084, 3.035, 11.633], [-12.587, 2.96, 11.752], [-20.057, 3.103, 11.542], [-3.108, 3.38, 12.18], [-10.562, 3.134, 12.217], [-18.082, 3.374, 12.134], [-5.186, 5.016, 12.51], [-12.63, 4.824, 12.549], [-20.134, 5.156, 12.48], [-0.784, 1.779, 12.578], [-8.283, 1.415, 12.423], [-15.777, 1.461, 12.474], [-0.593, 4.518, 13.208], [-8.087, 4.11, 13.222], [-15.813, 4.181, 13.253], [-5.514, 2.244, 13.275], [-13.041, 2.036, 13.309], [-20.355, 2.474, 13.316], [-3.336, 0.734, 13.65], [-10.841, 0.443, 13.57], [-18.226, 0.951, 13.692], [-3.336, 2.715, 13.983], [-10.845, 2.399, 14.016], [-18.425, 2.958, 13.977], [-7.254, 2.698, 14.172], [-14.463, 3.173, 14.239], [-22.355, 2.873, 14.072], [-5.221, 0.265, 14.186], [-12.716, 0.007, 14.448], [-20.221, 0.542, 14.045], [-1.557, 0.559, 14.372], [-8.978, 0.475, 13.847], [-16.395, 0.538, 13.933], [-7.087, 0.412, 14.782], [-14.626, -0.329, 14.811], [-21.963, 0.906, 14.798], [-1.662, 2.497, 14.865], [-9.118, 2.085, 14.89], [-15.862, 1.974, 15.18], [-4.186, 4.085, 14.872], [-11.632, 3.754, 14.862], [-19.029, 4.488, 14.939], [-31.255, 7.362, 16.892], [-26.325, 7.006, 16.924], [-28.607, 8.531, 16.988], [-30.99, 10.082, 16.953], [-21.319, 6.656, 16.884], [-23.694, 8.154, 16.856], [-26.052, 9.701, 16.887], [-28.946, 5.822, 16.869], [-16.28, 6.532, 16.894], [-18.78, 7.878, 16.94], [-21.048, 9.386, 16.967], [-23.903, 5.42, 16.891], [-11.335, 6.222, 16.888], [-13.786, 7.626, 16.945], [-16.071, 9.206, 16.959], [-18.973, 5.104, 16.907], [-11.101, 8.945, 16.873], [-14.054, 4.942, 16.891], [-29.638, 7.239, 18.982], [-24.644, 6.911, 18.975], [-26.993, 8.454, 19.011], [-29.358, 9.986, 19.0], [-19.69, 6.612, 18.976], [-22.062, 8.125, 18.964], [-24.422, 9.626, 18.976], [-27.28, 5.718, 18.964], [-14.732, 6.331, 19.006], [-17.093, 7.858, 19.005], [-19.43, 9.346, 19.014], [-22.295, 5.414, 18.997], [-32.218, 6.047, 19.003], [-12.101, 7.591, 18.972], [-14.459, 9.075, 19.003], [-17.325, 5.148, 18.973], [-32.006, 8.762, 18.986], [-12.36, 4.857, 18.96], [-31.276, 7.334, 21.146], [-26.308, 7.031, 21.146], [-28.663, 8.547, 21.146], [-31.019, 10.062, 21.146], [-21.34, 6.728, 21.146], [-23.695, 8.244, 21.146], [-26.051, 9.759, 21.146], [-28.921, 5.819, 21.146], [-16.372, 6.425, 21.146], [-18.727, 7.94, 21.146], [-21.082, 9.456, 21.146], [-23.953, 5.516, 21.146], [-11.404, 6.122, 21.146], [-13.759, 7.638, 21.146], [-16.114, 9.153, 21.146], [-18.985, 5.213, 21.146], [-11.146, 8.85, 21.146], [-14.017, 4.91, 21.146], [-29.62, 7.234, 23.302], [-24.652, 6.93, 23.302], [-27.007, 8.446, 23.302], [-29.362, 9.961, 23.302], [-19.684, 6.627, 23.302], [-22.039, 8.143, 23.302], [-24.394, 9.658, 23.302], [-27.265, 5.718, 23.302], [-14.716, 6.324, 23.302], [-17.071, 7.84, 23.302], [-19.426, 9.355, 23.302], [-22.297, 5.415, 23.302], [-32.233, 6.021, 23.302], [-12.103, 7.536, 23.302], [-14.458, 9.052, 23.302], [-17.329, 5.112, 23.302], [-31.975, 8.749, 23.302], [-12.361, 4.809, 23.302]]}, "structure_relaxed_by_DFT": {"cell_angstrom": [[0.515, 5.455, 0.0], [-22.485, 0.0, 0.0], [0.0, 0.0, 28.802]], "elements": ["O", "O", "O", "O", "O", "O", "O", "O", "O", "Li", "Li", "Li", "Li", "Li", "Li", "Nb", "Nb", "Nb", "Nb", "Nb", "Nb", "O", "O", "O", "O", "O", "O", "O", "O", "O", "O", "O", "O", "O", "O", "O", "O", "O", "O", "Li", "Li", "Li", "Li", "Li", "Li", "Nb", "Nb", "Nb", "Nb", "Nb", "Nb", "O", "O", "O", "O", "O", "O", "O", "O", "O", "O", "O", "O", "O", "O", "O", "O", "O", "O", "Li", "Li", "Li", "Li", "Li", "Li", "Nb", "Nb", "Nb", "Nb", "Nb", "Nb", "O", "O", "O", "O", "O", "O", "O", "O", "O", "O", "O", "O", "O", "O", "O", "O", "O", "O", "Li", "Li", "Li", "Li", "Li", "Li", "Nb", "Nb", "Nb", "Nb", "Nb", "Nb", "O", "O", "O", "O", "O", "O", "O", "O", "O", "Os", "Os", "Os", "Os", "Os", "Os", "Os", "Os", "Os", "Os", "Os", "Os", "Os", "Os", "Os", "Os", "Os", "Os", "Os", "Os", "Os", "Os", "Os", "Os", "Os", "Os", "Os", "Os", "Os", "Os", "Os", "Os", "Os", "Os", "Os", "Os", "Os", "Os", "Os", "Os", "Os", "Os", "Os", "Os", "Os", "Os", "Os", "Os", "Os", "Os", "Os", "Os", "Os", "Os", "Os", "Os", "Os", "Os", "Os", "Os", "Os", "Os", "Os", "Os", "Os", "Os", "Os", "Os", "Os", "Os", "Os", "Os"], "positions_angstrom": [[-4.633, 1.416, 5.5], [-12.128, 1.416, 5.5], [-19.623, 1.416, 5.5], [-1.121, 5.094, 5.59], [-8.616, 5.094, 5.59], [-16.111, 5.094, 5.59], [-6.816, 3.083, 5.725], [-14.311, 3.083, 5.725], [-21.806, 3.083, 5.725], [-7.357, 0.466, 6.167], [-14.852, 0.466, 6.167], [-22.347, 0.466, 6.167], [-3.502, 0.106, 6.216], [-10.997, 0.106, 6.216], [-18.492, 0.106, 6.216], [-1.088, 3.549, 6.498], [-8.583, 3.549, 6.498], [-16.078, 3.549, 6.498], [-5.017, 2.871, 6.416], [-12.512, 2.871, 6.416], [-20.007, 2.871, 6.416], [-3.074, 3.46, 6.51], [-10.569, 3.46, 6.51], [-18.064, 3.46, 6.51], [-5.31, 4.953, 7.259], [-12.805, 4.953, 7.259], [-20.3, 4.953, 7.259], [-0.881, 1.581, 7.388], [-8.376, 1.581, 7.388], [-15.871, 1.581, 7.388], [-0.586, 4.25, 8.132], [-8.082, 4.25, 8.132], [-15.576, 4.25, 8.132], [-5.418, 2.232, 8.112], [-12.914, 2.232, 8.112], [-20.408, 2.232, 8.112], [-3.365, 0.577, 8.302], [-10.86, 0.577, 8.302], [-18.355, 0.577, 8.302], [-3.597, 2.664, 9.195], [-11.092, 2.664, 9.195], [-18.587, 2.664, 9.195], [-7.146, 2.773, 9.07], [-14.641, 2.773, 9.07], [-22.136, 2.773, 9.07], [-5.379, 0.254, 8.887], [-12.874, 0.254, 8.887], [-20.369, 0.254, 8.887], [-1.577, 0.672, 8.903], [-9.072, 0.672, 8.903], [-16.567, 0.672, 8.903], [-7.087, 0.601, 9.646], [-14.582, 0.601, 9.646], [-22.077, 0.601, 9.646], [-1.732, 2.273, 9.888], [-9.227, 2.273, 9.888], [-16.722, 2.273, 9.888], [-4.318, 4.294, 9.973], [-11.813, 4.294, 9.973], [-19.308, 4.294, 9.973], [-4.617, 1.589, 10.566], [-12.163, 1.551, 10.546], [-19.59, 1.586, 10.564], [-1.427, 5.054, 10.609], [-9.02, 4.986, 10.66], [-16.511, 5.027, 10.62], [-6.844, 3.326, 10.911], [-14.378, 3.212, 10.95], [-21.778, 3.398, 10.884], [-7.281, 0.132, 11.482], [-14.291, 0.696, 11.595], [-22.62, 0.199, 11.555], [-3.204, 5.534, 11.494], [-10.908, 5.481, 11.531], [-18.278, 5.47, 11.402], [-1.309, 3.33, 11.63], [-8.812, 3.348, 11.55], [-16.278, 3.4, 11.511], [-5.087, 3.067, 11.615], [-12.589, 3.033, 11.702], [-20.071, 3.106, 11.528], [-3.108, 3.37, 12.17], [-10.574, 3.141, 12.184], [-18.083, 3.374, 12.129], [-5.199, 5.013, 12.48], [-12.667, 4.834, 12.491], [-20.14, 5.133, 12.436], [-0.745, 1.776, 12.504], [-8.319, 1.436, 12.503], [-15.825, 1.55, 12.542], [-0.59, 4.497, 13.166], [-8.089, 4.118, 13.188], [-15.808, 4.219, 13.242], [-5.495, 2.239, 13.233], [-13.066, 2.028, 13.2], [-20.381, 2.455, 13.285], [-3.33, 0.693, 13.529], [-10.864, 0.412, 13.552], [-18.243, 0.921, 13.713], [-3.388, 2.696, 13.963], [-10.889, 2.37, 13.939], [-18.48, 2.954, 13.958], [-7.267, 2.626, 14.043], [-14.399, 3.207, 14.181], [-22.375, 2.846, 14.03], [-5.184, 0.287, 14.169], [-12.648, -0.033, 14.45], [-20.256, 0.534, 14.007], [-1.592, 0.553, 14.378], [-8.987, 0.451, 13.961], [-16.396, 0.542, 13.975], [-7.069, 0.472, 14.758], [-14.606, -0.264, 14.789], [-22.004, 0.874, 14.768], [-1.695, 2.455, 14.814], [-9.196, 2.126, 14.869], [-15.841, 2.054, 15.247], [-4.209, 4.094, 14.846], [-11.722, 3.674, 14.834], [-19.139, 4.467, 14.917], [-31.322, 7.349, 16.861], [-26.411, 6.981, 16.863], [-28.682, 8.522, 16.932], [-31.064, 10.065, 16.877], [-21.369, 6.642, 16.861], [-23.758, 8.143, 16.826], [-26.109, 9.681, 16.867], [-28.981, 5.8, 16.851], [-16.343, 6.497, 16.85], [-18.863, 7.882, 16.893], [-21.138, 9.38, 16.917], [-23.995, 5.38, 16.843], [-11.404, 6.192, 16.849], [-13.885, 7.617, 16.912], [-16.145, 9.123, 16.918], [-19.057, 5.088, 16.878], [-11.17, 8.893, 16.859], [-14.086, 4.936, 16.863], [-29.688, 7.22, 18.924], [-24.726, 6.887, 18.925], [-27.064, 8.419, 18.944], [-29.437, 9.956, 18.929], [-19.739, 6.597, 18.924], [-22.119, 8.106, 18.914], [-24.475, 9.614, 18.934], [-27.32, 5.703, 18.924], [-14.79, 6.311, 18.957], [-17.171, 7.827, 18.95], [-19.504, 9.325, 18.949], [-22.373, 5.393, 18.944], [-32.29, 6.013, 18.943], [-12.16, 7.556, 18.923], [-14.509, 9.059, 18.938], [-17.393, 5.115, 18.898], [-32.046, 8.751, 18.934], [-12.411, 4.84, 18.917], [-31.334, 7.306, 21.036], [-26.365, 7.003, 21.036], [-28.721, 8.518, 21.036], [-31.076, 10.033, 21.036], [-21.397, 6.7, 21.036], [-23.753, 8.215, 21.036], [-26.108, 9.73, 21.036], [-28.978, 5.791, 21.036], [-16.429, 6.397, 21.036], [-18.785, 7.912, 21.036], [-21.14, 9.427, 21.036], [-24.01, 5.488, 21.036], [-11.461, 6.094, 21.036], [-13.816, 7.609, 21.036], [-16.172, 9.124, 21.036], [-19.042, 5.185, 21.036], [-11.204, 8.821, 21.036], [-14.074, 4.882, 21.036], [-29.677, 7.205, 23.192], [-24.709, 6.902, 23.192], [-27.065, 8.417, 23.192], [-29.42, 9.932, 23.192], [-19.741, 6.599, 23.192], [-22.096, 8.114, 23.192], [-24.452, 9.629, 23.192], [-27.322, 5.69, 23.192], [-14.773, 6.296, 23.192], [-17.128, 7.811, 23.192], [-19.484, 9.326, 23.192], [-22.354, 5.387, 23.192], [-32.29, 5.993, 23.192], [-12.16, 7.508, 23.192], [-14.516, 9.023, 23.192], [-17.386, 5.084, 23.192], [-32.033, 8.72, 23.192], [-12.418, 4.781, 23.192]]}, "run_times": ["search of a film's placings with PET-MAD (192 atoms): 163 s on 16 vCPUs (Intel Xeon).", "r²SCAN+rVV10 relaxation of a slab, 5 runs (72 to 192 atoms): 84 to 1,403 s each on 16 vCPUs (AMD EPYC, Intel Xeon).", "r²SCAN+rVV10 levels of a slab (192 atoms): 121 s on 16 vCPUs (AMD EPYC)."]}